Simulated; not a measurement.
{"formula": "Ti2AgC", "space_group": "R-3m", "property": "electric field gradients and quadrupole couplings", "method": {"name": "r²SCAN", "program": "dft", "known_error": "In our tests on 74 crystals, none a known magnet or with a U, 83 quadrupole couplings lay typically 10% from the measured ones, but small ones can be far off, and in four salts with nearly degenerate d orbitals Fe's Mössbauer splittings were mostly 1.6 to 3 times too large."}, "notes": ["The gradients are for atoms at rest. Vzz is the tensor's principal value of largest size. A coupling is the size of eQVzz/h, for the isotope's tabulated quadrupole moment Q (Stone, IAEA, INDC(NDS)-0833, 2021).", "The gradients are those of the magnetic state, whose order, uneven filling of the orbitals or slight distortion can give a site a gradient or an asymmetry that the structure's symmetry forbids. Where it makes a site's atoms differ, the largest is given. An NQR line leaves out the hyperfine field of that order, which would split it."], "caution": "Some of these results are doubtful; see the notes after them.", "values": {"sites": {"Ti": {"Vzz_1e21_V_per_m2": 2.34, "asymmetry": 0.0, "Vzz_axis": "along c", "isotope": "49Ti", "quadrupole_coupling_size_MHz": 14.0, "highest_NQR_line_MHz": 3.0}, "Ag": {"Vzz_1e21_V_per_m2": -5.16, "asymmetry": 0.0}, "C": {"Vzz_1e21_V_per_m2": 0.18, "asymmetry": 0.0}}}, "structure": {"cell": {"a": 3.042, "c": 21.157}, "sites": [["Ti", "6c", 0, 0, 0.2213], ["Ag", "3a", 0, 0, 0], ["C", "3b", 0, 0, 0.5]], "relaxed_in": "r²SCAN", "starting_structure": "a calculated one from the Alexandria database"}, "ground_state": {"method": "r²SCAN", "program": "dft", "energy_above_hull_meV_per_atom": 53, "magnetic_order": "ferromagnetic", "kind_of_order_is_decided_in_this_method": false}, "notes_on_the_results": {"notes": ["At Ag and C, a coarser mesh of k-points may change the gradient by up to a quarter, or by 0.04 × 10²¹ V/m² where it is small.", "The remaining notes are on the crystal's structure and ground state.", "The magnetic order is undecided, since the lowest states are too close to rank with confidence. DFT often gives a metal weak moments that the real one lacks, so this one's may not be real."]}, "run_times": {"this_property": ["r²SCAN single point with electric field gradients, 2 runs (4 atoms, spin-polarised): 38 s (7,744 k-points) and 78 s (21,168 k-points) on 16 vCPUs (AMD EPYC)."]}}